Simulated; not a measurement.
{"formula": "AgFe2I2Br6", "space_group": "P-1", "property": "band gap", "method": {"name": "HSE06, without phonons or spin–orbit coupling, but for the values that name the coupling", "program": "dft", "known_error": "In our tests on 44 magnetic insulators of 3d metals, HSE06 missed the measured gap, mostly an edge of absorption, by 0.7 eV on average, and was usually too wide."}, "notes": ["Whether the gap is direct is judged in the zone of the magnetic cell, which is twice as large as the crystal's primitive cell and folds its bands.", "That is with the moments along c, and is only an estimate, since a magnet's band edges may be other states in the two methods.", "The remaining notes are on the crystal's structure and ground state.", "r²SCAN+U+rVV10 can choose the wrong magnetic order, or give one to a crystal that really has none."], "caution": "The crystal's structure or ground state is in some doubt; see the notes after the results.", "values": {"band_gap_eV": 1.1, "gap_type": "direct", "least_direct_gap_eV": 1.1, "band_gap_with_spin_orbit_eV": 1.0, "sizes_of_the_largest_moments_within_atomic_spheres_μB": {"Fe": 3.89, "Br": 0.16}}, "structure": {"cell": {"a": 6.664, "b": 11.282, "c": 11.48, "alpha": 117.5, "beta": 90.16, "gamma": 94.67}, "sites": [["Ag", "1a", 0, 0, 0], ["Ag", "1f", 0.5, 0, 0.5], ["Fe", "2i", 0.0336, 0.2298, 0.7624], ["Fe", "2i", 0.4605, 0.7628, 0.7386], ["I", "2i", 0.1115, 0.5004, 0.8863], ["I", "2i", 0.3675, 0.505, 0.6476], ["Br", "2i", 0.1739, 0.1557, 0.5579], ["Br", "2i", 0.1879, 0.1943, 0.2483], ["Br", "2i", 0.1955, 0.165, 0.9001], ["Br", "2i", 0.3093, 0.8291, 0.5963], ["Br", "2i", 0.3162, 0.8122, 0.2508], ["Br", "2i", 0.3232, 0.8496, 0.947]], "relaxed_in": "r²SCAN+U+rVV10 (U = 2.5 eV on Fe)", "starting_structure": "a calculated one from the Alexandria database"}, "ground_state": {"method": "r²SCAN+U+rVV10", "program": "dft", "energy_above_hull_meV_per_atom": 110, "band_gap_eV": 0.83, "band_gap_with_spin_orbit_eV": 0.73, "magnetic_order": "antiferromagnetic"}, "notes_on_the_results": {"notes": ["The gap with spin–orbit coupling is HSE06's, less the 0.10 eV that the coupling takes from the gap in r²SCAN+U+rVV10 on this structure.", "The remaining notes are on the crystal's structure and ground state.", "The crystal's relaxation began in space group P-3 with 11 atoms in the primitive cell, and didn't keep that symmetry.", "The pattern of the opposed spins is in doubt, since the order that was lowest in rougher runs seems to lack a change of structure by which the ground state gained.", "Against the structure on which the magnetic orders were first compared, the lowest one's relaxation strains the crystal by up to 13.6% and shifts atoms by up to 1.04 Å."]}, "run_times": {"this_property": ["HSE06 single point with band energies (44 atoms, 4 k-points, bands at 3 k-points, spin-polarised): 3.0 min on 32 vCPUs (Intel Xeon).", "PBEsol+U single point (44 atoms, 4 k-points, spin-polarised): 17 s on 16 vCPUs (Intel Xeon).", "HSE06 single point (44 atoms, 4 k-points, spin-polarised): 1.8 min on 32 vCPUs (Intel Xeon).", "Together these used 2.6 vCPU-hours."]}}